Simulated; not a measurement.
{"material": "amorphous SiO₂/largely crystalline HfO₂ with an oxide layer of 50% Ga and 50% Sn", "family": "dipole layers between amorphous silica and largely crystalline hafnia", "design": {"dopant": "Sn", "codopant": "Ga", "share": 50}, "added_cations_1e14_per_cm2": {"Ga": 3.63, "Sn": 3.63}, "method": "Learned potentials made this structure. NEP89 quenched the two films, and PET-MAD relaxed them, and then, with every mass set to 25 u, melted the middle of the stack at 5000 K, held it at 3200 K for 4.5 ps, cooled it to 1400 K in 9 ps and then to 100 K, and relaxed it. r²SCAN at 500 eV (PAW, Γ point, dipole correction) then relaxed it for up to 12 steps, towards 0.12 eV/Å. Atoms tagged 0 stayed where the potentials put them, and those tagged 2 moved as one body. The undoped stacks' and crystalline oxides' values were calculated beforehand in the DFT code, with the same PAW files. A threshold shift is the vacuum step of a blank, which is the same stack with a layer of HfO₂, less this stack's.", "check_against_measurements": "This method missed its check: for six elements, differences between mean shifts were 0.32 V off, where 0.25 was allowed and predicting no change gives 0.44. That supports a large change's direction, and not its size. The other quantities are unchecked. No measured shift was compared for Ga. No measured shift was compared for Sn.", "limits": "There is no silicon channel, gate metal or fixed charge, and the layer was put at the interface by hand. The potentials have no explicit long-range electrostatics. PET-MAD's energies favour large dipoles more than r²SCAN's do, so it probably exaggerates differences between layers. The slab's free faces can set its gap. The melt's height is fixed by an assumed volume for each oxide, which the added thickness mostly repeats.", "note": "This is one small glass. Its step scatters from glass to glass by 0.6 to 1.2 V, depending on the layer, so only the mean of many is a prediction. A state's shares are as the DFT code divides it among the atoms, and another division would give other shares.", "zero_of_the_shifts": "The blank only adds HfO₂ to HfO₂, which should shift nothing, yet its vacuum step lies 0.26 ± 0.05 V from that of the stack with no layer, for an unknown cause. So the zero of these shifts is unsure by about that much, and those from the blank were mostly more negative than the measured ones.", "threshold_shift_of_all_cells_V": {"mean": 0.035, "standard_error": 0.071, "cells": 122, "mean_from_the_stack_with_no_layer": 0.296}, "r2SCAN": {"vacuum_step_hafnia_less_silica_eV": -1.39, "slab_gap_eV": 1.209, "highest_filled_state_shares": {"Si": 0.0, "O": 0.95, "Hf": 0.05, "Ga": 0.0, "Sn": 0.0}, "lowest_empty_state_shares": {"Si": 0.02, "O": 0.49, "Hf": 0.04, "Ga": 0.0, "Sn": 0.45}, "threshold_shift_V": -0.215, "largest_force_left_eV_per_angstrom": 0.283, "dopants": {"Ga": {"effective_coordination_number": 4.02, "oxygen_bond_angstrom": 1.865, "share_of_its_oxygens_on_Si": 0.29, "share_of_its_oxygens_on_Hf": 0.71}, "Sn": {"effective_coordination_number": 4.94, "oxygen_bond_angstrom": 2.028, "share_of_its_oxygens_on_Si": 0.45, "share_of_its_oxygens_on_Hf": 0.75}}, "Si_O_Si_bridges": 40, "oxygens_on_one_Si": 16, "O_O_bonds": 0}, "structure_from_the_learned_potentials": {"cell_angstrom": [10.5, 10.5, 29.0], "elements": "Si Si O O Si O O Si O Si Si Si O O O O Si Si O O O O Si O O O O O Si O Si O O O O O Si O Si O Si O O O O O O O O O Si O Si Si Si Si O Si O O O O O Si Si O O O O O O Si O Hf O Hf O O O O O O O O O Hf O Hf Hf O O O O O O Hf Hf O Hf Hf O O O O O O Hf Hf O Hf Hf Hf O O Hf O Hf O O Hf O Hf O O Hf Hf O Hf O O O O O O Hf O O O O Hf O Hf O O O O O O Ga O Ga O O O O Sn Ga Ga Sn O Sn O Sn O O O", "tags": "0110000100011010001011010101101001010110101110000001011100011110110101012221211111212112122112121111211222211121222122222222121122211122112211111111111111111111111111", "positions_angstrom": [[4.136, 7.156, 6.279], [7.622, 9.172, 11.778], [5.325, 2.418, 10.01], [8.192, 3.64, 8.597], [0.783, 10.255, 5.931], [3.46, 0.611, 8.963], [5.888, 6.121, 8.497], [3.989, 6.18, 11.568], [10.328, 5.417, 7.875], [1.398, 2.364, 6.424], [1.23, 7.497, 5.85], [4.77, 6.308, 14.521], [7.659, 7.603, 11.261], [1.045, 3.868, 6.0], [2.752, 2.805, 10.153], [9.166, 0.664, 8.796], [3.33, 0.616, 7.355], [4.938, 7.411, 8.894], [5.529, 1.561, 13.106], [4.761, 0.127, 6.816], [0.923, 0.41, 13.158], [2.718, 9.486, 16.531], [5.347, 4.935, 7.475], [3.068, 0.5, 11.556], [4.253, 4.158, 8.384], [7.01, 9.048, 13.333], [7.31, 9.97, 7.032], [2.425, 6.234, 11.992], [9.001, 6.825, 10.792], [4.71, 5.647, 6.159], [8.678, 3.712, 10.141], [0.608, 2.029, 7.805], [0.932, 1.259, 5.295], [7.762, 2.99, 11.226], [3.703, 7.352, 7.837], [4.372, 4.717, 10.993], [5.804, 9.42, 7.1], [8.776, 5.238, 10.638], [9.004, 2.444, 16.729], [8.168, 1.87, 6.65], [10.435, 1.595, 9.212], [9.794, 10.191, 6.527], [6.68, 10.201, 10.952], [3.238, 9.842, 13.836], [4.78, 6.531, 12.915], [0.265, 6.257, 5.406], [1.03, 7.616, 7.479], [5.348, 8.243, 6.032], [2.071, 10.156, 6.949], [5.714, 8.797, 8.604], [7.937, 3.423, 7.023], [10.085, 2.896, 10.097], [8.584, 0.428, 7.274], [2.589, 1.181, 10.201], [4.184, 3.542, 9.896], [1.306, 7.242, 11.411], [6.418, 3.913, 6.847], [10.377, 4.962, 6.313], [2.784, 7.264, 5.422], [4.406, 7.271, 10.412], [7.296, 9.882, 15.911], [6.288, 6.722, 14.922], [8.446, 7.688, 16.778], [0.256, 6.779, 8.644], [2.213, 10.098, 12.636], [1.346, 6.793, 9.83], [2.973, 2.084, 6.726], [9.416, 7.395, 9.312], [0.846, 8.879, 5.079], [3.706, 7.233, 15.33], [8.918, 4.305, 6.068], [2.857, 7.884, 16.531], [3.539, 0.292, 23.856], [10.159, 7.29, 22.393], [6.025, 2.041, 22.093], [8.722, 9.017, 19.805], [6.022, 5.54, 22.1], [1.992, 9.04, 19.462], [6.918, 5.053, 16.976], [7.34, 2.345, 16.715], [3.332, 7.385, 18.037], [9.143, 9.655, 11.795], [0.773, 9.038, 22.101], [10.252, 6.995, 11.84], [0.771, 5.541, 22.106], [0.822, 3.764, 18.953], [1.692, 4.891, 14.744], [2.246, 2.041, 23.485], [9.213, 9.748, 16.603], [8.787, 3.789, 23.861], [8.748, 2.046, 21.897], [10.386, 9.189, 18.171], [9.56, 2.648, 18.245], [3.501, 2.047, 21.901], [4.414, 0.27, 20.304], [10.158, 3.79, 22.39], [3.654, 2.046, 19.713], [4.157, 4.543, 17.762], [3.013, 3.887, 15.888], [6.072, 3.567, 18.222], [6.023, 9.039, 22.098], [7.534, 4.438, 19.367], [9.545, 9.128, 14.682], [3.499, 9.038, 21.904], [3.537, 3.79, 23.859], [8.745, 5.539, 21.905], [2.245, 5.539, 23.49], [4.004, 8.858, 19.561], [2.481, 3.688, 20.033], [6.256, 0.459, 17.586], [2.244, 9.039, 23.488], [7.995, 7.73, 14.844], [8.787, 0.293, 23.851], [8.786, 7.29, 23.863], [7.494, 9.039, 23.486], [10.069, 7.54, 20.169], [10.162, 0.291, 22.384], [6.346, 3.789, 23.911], [3.496, 5.539, 21.903], [7.496, 2.041, 23.482], [3.536, 7.289, 23.858], [4.911, 0.291, 22.387], [6.348, 0.292, 23.911], [1.096, 3.789, 23.917], [3.634, 5.413, 19.55], [7.494, 5.539, 23.488], [9.71, 1.106, 16.188], [0.19, 5.392, 15.83], [1.098, 0.291, 23.911], [1.096, 7.292, 23.921], [6.346, 7.291, 23.913], [1.666, 5.758, 19.363], [9.991, 0.202, 20.304], [8.051, 10.202, 18.293], [4.908, 3.79, 22.386], [8.748, 9.036, 21.903], [4.93, 3.773, 20.118], [5.26, 9.433, 18.193], [0.774, 2.042, 22.098], [4.908, 7.288, 22.387], [7.432, 7.575, 19.413], [8.048, 6.098, 18.289], [1.299, 7.199, 16.557], [9.948, 3.732, 20.37], [5.183, 0.561, 15.728], [2.835, 2.036, 15.53], [8.269, 1.139, 13.594], [9.078, 6.073, 14.663], [3.358, 0.311, 15.376], [1.033, 0.757, 10.015], [0.92, 0.016, 19.191], [9.365, 3.762, 15.836], [1.77, 1.592, 18.925], [1.346, 4.108, 17.074], [10.009, 5.782, 17.928], [0.87, 7.389, 18.623], [8.428, 2.742, 19.897], [9.696, 10.496, 13.324], [7.388, 4.448, 14.893], [4.758, 1.921, 18.021], [6.574, 0.385, 14.301], [4.555, 4.756, 14.896], [6.426, 1.604, 11.392], [6.928, 1.902, 19.243], [4.625, 7.105, 20.265], [1.761, 8.73, 11.824]]}, "structure_after_r2SCAN": {"cell_angstrom": [10.5, 10.5, 29.0], "elements": "Si Si O O Si O O Si O Si Si Si O O O O Si Si O O O O Si O O O O O Si O Si O O O O O Si O Si O Si O O O O O O O O O Si O Si Si Si Si O Si O O O O O Si Si O O O O O O Si O Hf O Hf O O O O O O O O O Hf O Hf Hf O O O O O O Hf Hf O Hf Hf O O O O O O Hf Hf O Hf Hf Hf O O Hf O Hf O O Hf O Hf O O Hf Hf O Hf O O O O O O Hf O O O O Hf O Hf O O O O O O Ga O Ga O O O O Sn Ga Ga Sn O Sn O Sn O O O", "tags": "0110000100011010001011010101101001010110101110000001011100011110110101012221211111212112122112121111211222211121222122222222121122211122112211111111111111111111111111", "positions_angstrom": [[4.136, 7.156, 6.279], [7.749, 9.107, 11.841], [5.322, 2.356, 9.938], [8.192, 3.64, 8.597], [0.783, 10.255, 5.931], [3.46, 0.611, 8.963], [5.888, 6.121, 8.497], [4.077, 6.105, 11.574], [10.328, 5.417, 7.875], [1.398, 2.364, 6.424], [1.23, 7.497, 5.85], [5.223, 5.978, 14.492], [7.763, 7.535, 11.376], [1.045, 3.868, 6.0], [2.757, 2.786, 10.164], [9.166, 0.664, 8.796], [3.33, 0.616, 7.355], [4.938, 7.411, 8.894], [5.738, 1.48, 13.119], [4.761, 0.127, 6.816], [1.146, 0.359, 13.245], [3.274, 9.307, 16.494], [5.347, 4.935, 7.475], [3.164, 0.485, 11.534], [4.253, 4.158, 8.384], [7.2, 8.992, 13.44], [7.31, 9.97, 7.032], [2.521, 6.234, 12.006], [9.072, 6.742, 10.842], [4.71, 5.647, 6.159], [8.681, 3.655, 10.138], [0.608, 2.029, 7.805], [0.932, 1.259, 5.295], [7.761, 2.876, 11.195], [3.703, 7.352, 7.837], [4.418, 4.642, 10.992], [5.804, 9.42, 7.1], [8.799, 5.165, 10.7], [9.414, 2.491, 16.646], [8.168, 1.87, 6.65], [10.451, 1.575, 9.206], [9.794, 10.191, 6.527], [6.769, 10.103, 11.029], [3.475, 9.729, 13.773], [4.918, 6.279, 12.951], [0.265, 6.257, 5.406], [1.03, 7.616, 7.479], [5.348, 8.243, 6.032], [2.071, 10.156, 6.949], [5.714, 8.797, 8.604], [7.937, 3.423, 7.023], [10.099, 2.871, 10.1], [8.584, 0.428, 7.274], [2.596, 1.163, 10.202], [4.186, 3.504, 9.866], [1.392, 7.22, 11.392], [6.418, 3.913, 6.847], [10.377, 4.962, 6.313], [2.784, 7.264, 5.422], [4.476, 7.23, 10.449], [7.6, 9.809, 15.931], [6.882, 6.232, 14.61], [8.775, 7.684, 16.846], [0.256, 6.779, 8.644], [2.388, 10.039, 12.629], [1.375, 6.774, 9.819], [2.973, 2.084, 6.726], [9.428, 7.355, 9.368], [0.846, 8.879, 5.079], [4.425, 6.999, 15.489], [8.918, 4.305, 6.068], [3.424, 7.719, 16.551], [3.92, 0.234, 23.869], [10.54, 7.231, 22.406], [6.406, 1.982, 22.106], [9.076, 9.012, 19.84], [6.404, 5.481, 22.113], [2.364, 8.972, 19.479], [7.322, 5.244, 17.229], [7.727, 2.74, 16.466], [3.74, 7.281, 18.112], [9.255, 9.631, 11.859], [1.154, 8.98, 22.113], [10.347, 6.925, 11.866], [1.152, 5.482, 22.119], [1.199, 3.81, 18.938], [2.36, 4.867, 14.8], [2.627, 1.982, 23.498], [9.537, 9.739, 16.656], [9.168, 3.73, 23.874], [9.129, 1.987, 21.91], [10.825, 9.176, 18.102], [9.908, 2.75, 18.156], [3.882, 1.989, 21.914], [4.815, 0.226, 20.295], [10.539, 3.731, 22.403], [3.995, 1.996, 19.749], [4.535, 4.503, 17.802], [3.51, 3.685, 15.976], [6.42, 3.596, 18.36], [6.404, 8.98, 22.11], [7.938, 4.401, 19.496], [9.846, 9.043, 14.709], [3.88, 8.979, 21.917], [3.918, 3.731, 23.872], [9.126, 5.48, 21.917], [2.626, 5.48, 23.502], [4.369, 8.81, 19.634], [2.847, 3.664, 20.027], [6.533, 0.358, 17.599], [2.626, 8.98, 23.501], [8.316, 7.791, 14.93], [9.168, 0.234, 23.864], [9.167, 7.231, 23.876], [7.875, 8.98, 23.498], [10.299, 7.39, 19.958], [10.543, 0.232, 22.397], [6.727, 3.73, 23.923], [3.877, 5.48, 21.916], [7.877, 1.982, 23.494], [3.917, 7.23, 23.871], [5.292, 0.232, 22.399], [6.729, 0.233, 23.924], [1.477, 3.73, 23.93], [3.99, 5.398, 19.61], [7.875, 5.48, 23.501], [9.998, 1.087, 16.192], [0.789, 5.349, 15.812], [1.48, 0.232, 23.924], [1.477, 7.233, 23.933], [6.727, 7.232, 23.926], [2.024, 5.751, 19.375], [10.374, 0.162, 20.286], [8.384, 10.153, 18.31], [5.289, 3.731, 22.398], [9.129, 8.977, 21.915], [5.312, 3.73, 20.144], [5.611, 9.345, 18.206], [1.155, 1.983, 22.11], [5.29, 7.229, 22.4], [7.748, 7.602, 19.522], [8.597, 6.116, 18.63], [1.839, 7.085, 16.502], [10.363, 3.647, 20.36], [5.505, 0.545, 15.747], [3.13, 1.886, 15.521], [8.585, 1.15, 13.779], [9.417, 6.023, 14.848], [3.698, 0.182, 15.308], [1.042, 0.737, 10.035], [1.313, -0.031, 19.185], [9.829, 3.748, 15.67], [2.165, 1.532, 18.921], [1.75, 3.986, 17.02], [10.465, 5.722, 17.848], [1.296, 7.375, 18.543], [8.842, 2.679, 19.914], [9.919, 10.474, 13.33], [7.972, 4.672, 15.451], [5.142, 1.924, 18.047], [6.865, 0.379, 14.3], [5.198, 4.441, 15.007], [6.391, 1.514, 11.299], [7.389, 1.892, 19.078], [5.015, 7.06, 20.296], [1.842, 8.711, 11.813]]}, "run_times": ["melt and quench of 2 cells with the learned potential PET-MAD, 64 runs (166 atoms): 2,485 to 5,979 s each on 4 vCPUs (AMD EPYC, Intel Xeon).", "r²SCAN relaxation, 128 runs (166 atoms): 150 to 1,558 s each on 16 vCPUs (AMD EPYC, Intel Xeon).", "HSE06 single point, 4 runs (166 atoms): 434 to 637 s each on 16 vCPUs (AMD EPYC)."]}